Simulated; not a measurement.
{"material": "Sc₃In on AlGaN₂(10-10)", "family": "contacts to nitride semiconductors", "design": {"semiconductor": "AlGaN2", "face": "(10-10)", "contact": "Sc3In"}, "name": "Sc₃In on AlGaN₂(10-10)", "semiconductor": "AlGaN2", "semiconductor_face": "(10-10)", "contact": "Sc3In", "contact_structure": "relaxed from COD 2310365", "contact_space_group": "P6_3/mmc", "spin": "none, so any magnetic order is left out", "terminating_element": null, "segregated_element": null, "method": "Periodic cells of alternating semiconductor and contact, each with two interfaces and its own orientation of the contact, which takes the strain. The learned potential PET-MAD chose each cell's endings and arrangement. Our DFT code then relaxed all but the semiconductor's middle in r²SCAN (PAW, 480 eV). A barrier joins r²SCAN's Fermi level to the bulk's HSE06 band edges through the electrostatic potential in that middle, with spin–orbit coupling in the valence edge. It is the named face's, and the interface energy is the mean of that face's and the opposite one's. The interface energy is against the bulk semiconductor and the strained contact, whose strain energy is the learned potential's, at the chemical potentials given, which are in the middle of any range that is left free, and against the pure element for any added atoms. That with no reservoir has each cell at the potentials that favour it least, of those that the two crystals allow with the difference between the two mixed elements held as given. A relaxation has settled once its forces are under 0.12 eV/Å and the next step promises under 0.03 eV, or once they are under 0.35 eV/Å and two steps have gained under 0.03 eV.", "check_against_measurements": {"summary": "This method failed its comparison with measurements on such contacts. Against published electron barriers of 13 contacts on GaN and AlN, it was 1.16 eV off (root mean square), though studies of n-type and p-type layers differ by more than that among themselves. Within one study, the difference between two contacts was 1.00 eV off, which is worse than the 0.42 eV of predicting none. AlGaN₂, BN, most compounds and interface energies are unchecked. That comparison came before the search was made to favour stoichiometric faces, and a rerun of most of its cases was still worse than predicting none. The calculated gaps of GaN and AlN are 3.15 and 5.61 eV, against a measured 3.43 (Liu et al., MRS Proceedings) and 6.02 (Physical Review B 82, 075208, 2010). So these values are this method's, and aren't known to be a real contact's.", "properties": {}}, "notes": ["this face is nonpolar, but the ordered crystal's two sides differ, so the barrier is one side's, and is rough, as the potential's slope in the semiconductor's middle is followed in a straight line to the face", "every interface is clean and at 0 K; the search lets the outer 3 to 4 Å of each crystal mix, which for a reactive metal can take up most or all of the contact, as that may be only 11 Å thick", "the search is short and can miss the lowest arrangement, and the barriers have no image lowering or band bending", "the k-mesh is shifted to leave out the zone's centre, so states at a band's very edge aren't sampled; a negative barrier means that the Fermi level lies in the band, and its size is rough", "VASP supplied the band edges' small steps from the k-mesh to the true extrema, and the spin–orbit shift", "the two mixed elements' chemical potentials differ as the energies of formation of AlN and GaN do, or as nearly as the contact allows", "in choosing the cells, any more or less N than a stoichiometric face has was priced at whichever end of the semiconductor's range of chemical potentials favours it least", "AlGaN₂ is an ordered crystal, which stands for the alloy with equal parts"], "caution": "Some of these results are doubtful; see the notes after them.", "electron_barrier_eV": 2.02, "hole_barrier_eV": 2.16, "hse06_band_gap_eV": 4.18, "interface_energy_J_per_m2": -1.69, "interface_energy_with_no_reservoir_J_per_m2": -1.17, "values_are": "means over the cells", "cells_without_a_result": 0, "barrier_standard_error_eV": 0.27, "barrier_standard_error_is": "from the 0.27 eV by which such a contact's cells usually scatter", "chemical_potentials_against_the_elements_eV": {"Al": -2.6, "Ga": -0.65, "N": -0.65, "Sc": -0.24, "In": -0.73}, "cells": [{"contact_face": "(10-10)", "contact_strains_percent": [-1.5, -2.2], "area_angstrom2": 32.1, "formula": "Al16Ga17In4N34Sc18", "electron_barrier_eV": 2.02, "hole_barrier_eV": 2.16, "interface_energy_J_per_m2": -1.69, "rough_electron_barrier_at_the_opposite_face_eV": 0.14, "k_mesh": [6, 4, 1], "largest_force_eV_per_angstrom": 0.076, "relaxation_settled": true, "thickest_mixed_layer_angstrom": 2.4, "contact_atoms": 22, "contact_atoms_over_3.6_angstrom_from_the_semiconductors": 8, "structure_from_the_learned_potential": {"lattice_angstrom": [[0.0, 5.098, 0.0], [-6.291, 0.0, 0.0], [-1.581, 1.392, 38.635]], "species": ["Sc", "In", "Sc", "Sc", "Ga", "Ga", "Sc", "Sc", "N", "N", "Sc", "Sc", "Al", "Al", "N", "N", "N", "N", "Ga", "Ga", "Al", "N", "Al", "N", "Ga", "N", "Ga", "N", "Al", "N", "Al", "N", "Ga", "N", "Ga", "N", "Al", "N", "Al", "N", "Ga", "N", "Ga", "N", "Al", "N", "Al", "N", "Ga", "N", "Ga", "N", "Al", "N", "Al", "N", "Ga", "N", "Ga", "N", "Al", "Al", "N", "N", "Ga", "Ga", "N", "N", "N", "N", "Al", "Al", "Sc", "N", "Sc", "N", "Sc", "Sc", "Ga", "In", "Sc", "Sc", "In", "Sc", "Sc", "Sc", "Sc", "In", "Sc"], "cartesian_positions_angstrom": [[-1.559, 3.982, -15.47], [-4.749, 4.014, -15.418], [-6.311, 1.48, -14.562], [-3.164, 1.433, -14.692], [-1.674, 2.729, -12.746], [-4.618, 2.623, -12.659], [-3.108, 5.021, -11.898], [0.009, 4.906, -11.911], [-4.713, 0.678, -10.543], [-1.57, 0.648, -10.52], [-3.141, 2.213, -10.198], [-0.02, 2.168, -10.254], [-4.717, 5.031, -8.742], [-1.571, 5.022, -8.731], [-4.715, 3.119, -8.759], [-1.576, 3.11, -8.755], [-6.29, 0.542, -7.797], [-3.146, 0.544, -7.793], [-3.149, 2.527, -7.624], [-6.287, 2.528, -7.645], [-6.29, 0.017, -5.91], [-6.291, 3.222, -5.909], [-3.145, 0.019, -5.906], [-3.145, 3.227, -5.898], [-1.573, 2.55, -4.994], [-1.573, 0.584, -4.994], [-4.718, 2.55, -4.994], [-4.718, 0.584, -4.994], [-4.718, 0.012, -3.178], [-4.718, 3.217, -3.178], [-1.573, 0.012, -3.178], [-1.573, 3.217, -3.178], [-6.291, 2.55, -2.27], [-6.291, 0.584, -2.27], [-3.145, 2.55, -2.27], [-3.145, 0.584, -2.27], [-3.145, 0.012, -0.454], [-3.145, 3.217, -0.454], [-6.291, 0.012, -0.454], [-6.291, 3.217, -0.454], [-4.718, 2.55, 0.454], [-4.718, 0.584, 0.454], [-1.573, 2.55, 0.454], [-1.573, 0.584, 0.454], [-1.573, 0.012, 2.27], [-1.573, 3.217, 2.27], [-4.718, 0.012, 2.27], [-4.718, 3.217, 2.27], [-3.145, 2.55, 3.178], [-3.145, 0.584, 3.178], [-6.291, 2.55, 3.178], [-6.291, 0.584, 3.178], [-6.291, 0.012, 4.994], [-6.291, 3.217, 4.994], [-3.145, 0.012, 4.994], [-3.145, 3.217, 4.994], [-1.57, 2.551, 5.885], [-1.573, 0.586, 5.92], [-4.72, 2.55, 5.881], [-4.719, 0.586, 5.917], [-4.719, 5.107, 7.724], [-1.572, 5.108, 7.729], [-4.723, 3.214, 7.699], [-1.566, 3.214, 7.707], [-3.148, 2.549, 8.57], [-6.285, 2.552, 8.602], [-3.15, 0.589, 8.666], [0.002, 0.587, 8.67], [-3.153, 3.232, 10.364], [-6.26, 3.238, 10.416], [-3.158, 5.109, 10.483], [0.0, 5.108, 10.484], [-1.576, 2.639, 11.463], [-1.572, 0.473, 11.475], [-4.675, 2.66, 11.521], [-4.74, 0.473, 11.524], [-1.849, 0.275, 13.554], [-4.868, 0.267, 13.637], [-3.097, 2.867, 13.753], [-0.587, 2.824, 14.811], [-4.268, 2.808, 16.009], [-0.042, 0.278, 16.973], [-3.322, 0.271, 17.513], [-4.887, 2.824, 18.748], [-1.672, 2.818, 18.185], [-1.623, 0.272, 20.108], [-4.814, 0.279, 20.457], [-3.195, 2.822, 21.281], [-0.153, 2.839, 21.345]]}, "structure_relaxed_in_r2scan": {"lattice_angstrom": [[0.0, 5.098, 0.0], [-6.291, 0.0, 0.0], [-1.633, 1.403, 38.501]], "species": ["Sc", "In", "Sc", "Sc", "Ga", "Ga", "Sc", "Sc", "N", "N", "Sc", "Sc", "Al", "Al", "N", "N", "N", "N", "Ga", "Ga", "Al", "N", "Al", "N", "Ga", "N", "Ga", "N", "Al", "N", "Al", "N", "Ga", "N", "Ga", "N", "Al", "N", "Al", "N", "Ga", "N", "Ga", "N", "Al", "N", "Al", "N", "Ga", "N", "Ga", "N", "Al", "N", "Al", "N", "Ga", "N", "Ga", "N", "Al", "Al", "N", "N", "Ga", "Ga", "N", "N", "N", "N", "Al", "Al", "Sc", "N", "Sc", "N", "Sc", "Sc", "Ga", "In", "Sc", "Sc", "In", "Sc", "Sc", "Sc", "Sc", "In", "Sc"], "cartesian_positions_angstrom": [[-1.548, 4.008, -15.481], [-4.733, 4.012, -15.399], [-6.298, 1.461, -14.566], [-3.172, 1.464, -14.597], [-1.598, 2.702, -12.723], [-4.709, 2.602, -12.643], [-3.132, 4.957, -11.917], [0.007, 4.944, -11.916], [-4.722, 0.659, -10.497], [-1.576, 0.64, -10.486], [-3.145, 2.196, -10.283], [-0.036, 2.196, -10.291], [-4.721, 5.041, -8.731], [-1.574, 5.035, -8.723], [-4.718, 3.137, -8.707], [-1.572, 3.131, -8.706], [-6.29, 0.556, -7.767], [-3.149, 0.556, -7.768], [-3.148, 2.54, -7.655], [-6.287, 2.539, -7.658], [-6.291, 0.018, -5.925], [-6.29, 3.22, -5.891], [-3.146, 0.019, -5.924], [-3.146, 3.221, -5.89], [-1.573, 2.55, -4.994], [-1.573, 0.584, -4.994], [-4.718, 2.55, -4.994], [-4.718, 0.584, -4.994], [-4.718, 0.012, -3.178], [-4.718, 3.217, -3.178], [-1.573, 0.012, -3.178], [-1.573, 3.217, -3.178], [-6.291, 2.55, -2.27], [-6.291, 0.584, -2.27], [-3.145, 2.55, -2.27], [-3.145, 0.584, -2.27], [-3.145, 0.012, -0.454], [-3.145, 3.217, -0.454], [-6.291, 0.012, -0.454], [-6.291, 3.217, -0.454], [-4.718, 2.55, 0.454], [-4.718, 0.584, 0.454], [-1.573, 2.55, 0.454], [-1.573, 0.584, 0.454], [-1.573, 0.012, 2.27], [-1.573, 3.217, 2.27], [-4.718, 0.012, 2.27], [-4.718, 3.217, 2.27], [-3.145, 2.55, 3.178], [-3.145, 0.584, 3.178], [-6.291, 2.55, 3.178], [-6.291, 0.584, 3.178], [-6.291, 0.012, 4.994], [-6.291, 3.217, 4.994], [-3.145, 0.012, 4.994], [-3.145, 3.217, 4.994], [-1.571, 2.551, 5.904], [-1.573, 0.59, 5.903], [-4.72, 2.55, 5.898], [-4.718, 0.59, 5.899], [-4.72, 5.113, 7.733], [-1.574, 5.112, 7.74], [-4.721, 3.222, 7.69], [-1.567, 3.218, 7.702], [-3.151, 2.551, 8.596], [-6.282, 2.56, 8.62], [-3.15, 0.592, 8.65], [0.001, 0.6, 8.648], [-3.156, 3.234, 10.361], [-6.248, 3.255, 10.395], [-3.159, 5.116, 10.496], [0.005, 5.126, 10.487], [-1.567, 2.671, 11.472], [-1.571, 0.505, 11.442], [-4.683, 2.679, 11.557], [-4.736, 0.505, 11.497], [-1.779, 0.312, 13.536], [-4.814, 0.276, 13.619], [-3.039, 2.927, 13.733], [-0.445, 2.866, 14.646], [-4.213, 2.845, 15.974], [0.002, 0.303, 16.89], [-3.274, 0.301, 17.345], [-4.778, 2.85, 18.682], [-1.545, 2.85, 18.038], [-1.699, 0.3, 19.992], [-4.894, 0.294, 20.239], [-3.232, 2.847, 21.216], [-0.186, 2.848, 21.237]]}}], "notes_on_the_results": {"notes": ["in its cell the two crystals have mixed, so the interface isn't abrupt: the barrier there is that of the mixed layer found, and not of the contact's own crystal and face, and the interface energy includes the heat of that reaction, as far as this thin cell and short search let it go", "the search could add or remove atoms at the chemical potentials given, as if from a reservoir, and the interface energy includes what that gained; had the two crystals been their only source, with pure elements left over or the alloy's proportions shifted, the same cells would give −1.17 J/m², or less if those elements reacted in turn"]}, "run_times": ["structure search with the learned potential PET-MAD (89 atoms): 570 s on 16 vCPUs (AMD EPYC).", "r²SCAN relaxation in our DFT code (89 atoms): 153 s on 16 vCPUs (AMD EPYC).", "r²SCAN single point in our DFT code (89 atoms): 313 s on 16 vCPUs (AMD EPYC)."]}